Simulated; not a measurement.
{"series": "Core levels of the products of the adsorption of O3 on bare Cu", "what_changes": "the face", "about": "These values are gathered from the members' own records, and the series may have further members that aren't given here. A pair of members is compared in the methods that have both. The methods disagree on it if two put it in opposite orders, each by more than any stated margin, and it's otherwise too close to tell if one is within that margin. Signs are counted likewise. A percentage is null where the mean size is within the margin. Agreement between methods doesn't show that they're right.", "quantities": [{"quantity": "O 1s binding energy from the Fermi level, in eV", "methods_and_checks": ["Plane-wave PAW DFT in VASP 6.6.1, as the difference of total energies with and without a core hole, corrected on a surface for the hole's periodic images. Each functional takes the same structure, which r²SCAN+rVV10 in our DFT code relaxed, mostly from a learned potential's proposal. Each element's binding energies are tied to one measured line, so the functionals' agreement on their size shows little, and it's their changes between members that test them. The runs have a frozen core, and on our test molecules r²SCAN's 2p shifts of Al, Si, P and S were on average 6 to 7% larger than all-electron PySCF's, by up to 0.6 eV, and some metals' were off by as large a share or more. A small shift whose initial- and final-state parts nearly cancel can be off by a larger one. A member with unlike atoms of an element gives the sort that its note names. Unless the quantity names an element, that atom can be of another element from one member to the next, as the one that binds comes first. Outside metals each face has its own zero, its vacuum level, so a change of binding energy between faces includes that of their potentials, and spectra wouldn't show it as it stands. Members can differ in their site and coverage, and their own records have the known errors."], "members": [{"member": "bare Cu(111)", "note": "1s of O, bonded to 3 Cu of the surface", "r²SCAN": 528.66, "RPBE": 528.8, "PBEsol": 529.02}, {"member": "bare Cu(100)", "note": "1s of O, bonded to 4 Cu of the surface", "r²SCAN": 528.98, "RPBE": 529.12, "PBEsol": 529.35}], "agreement": {"margin": 0.1, "all methods": {"on_each_member's_sign": {"agree": 2, "disagree": 0}, "on_each_pair's_order": {"agree": 1, "disagree": 0}}, "RPBE against r²SCAN": {"on_each_member's_sign": {"agree": 2, "disagree": 0}, "on_each_pair's_order": {"agree": 1, "disagree": 0}, "mean_difference": 0.14, "mean_absolute_difference_as_percent_of_the_mean_size": 0.0, "mean_absolute_difference_in_changes_between_members_as_percent_of_their_mean_size": 0.0}, "PBEsol against r²SCAN": {"on_each_member's_sign": {"agree": 2, "disagree": 0}, "on_each_pair's_order": {"agree": 1, "disagree": 0}, "mean_difference": 0.365, "mean_absolute_difference_as_percent_of_the_mean_size": 0.1, "mean_absolute_difference_in_changes_between_members_as_percent_of_their_mean_size": 3.1}}}, {"quantity": "shift from free O3's O bonded to O, in eV", "methods_and_checks": ["Plane-wave PAW DFT in VASP 6.6.1, as the difference of total energies with and without a core hole, corrected on a surface for the hole's periodic images. Each functional takes the same structure, which r²SCAN+rVV10 in our DFT code relaxed, mostly from a learned potential's proposal. Each element's binding energies are tied to one measured line, so the functionals' agreement on their size shows little, and it's their changes between members that test them. The runs have a frozen core, and on our test molecules r²SCAN's 2p shifts of Al, Si, P and S were on average 6 to 7% larger than all-electron PySCF's, by up to 0.6 eV, and some metals' were off by as large a share or more. A small shift whose initial- and final-state parts nearly cancel can be off by a larger one. A member with unlike atoms of an element gives the sort that its note names. Unless the quantity names an element, that atom can be of another element from one member to the next, as the one that binds comes first. Outside metals each face has its own zero, its vacuum level, so a change of binding energy between faces includes that of their potentials, and spectra wouldn't show it as it stands. Members can differ in their site and coverage, and their own records have the known errors."], "members": [{"member": "bare Cu(111)", "note": "1s of O, bonded to 3 Cu of the surface; counted from free O3's O bonded to O", "r²SCAN": -8.24, "RPBE": -8.16, "PBEsol": -7.84}, {"member": "bare Cu(100)", "note": "1s of O, bonded to 4 Cu of the surface; counted from free O3's O bonded to O", "r²SCAN": -8.18, "RPBE": -8.09, "PBEsol": -7.74}], "agreement": {"margin": 0.1, "all methods": {"on_each_member's_sign": {"agree": 2, "disagree": 0}, "on_each_pair's_order": {"agree": 0, "disagree": 0, "too_close_to_tell": 1}}, "RPBE against r²SCAN": {"on_each_member's_sign": {"agree": 2, "disagree": 0}, "on_each_pair's_order": {"agree": 0, "disagree": 0, "too_close_to_tell": 1}, "mean_difference": 0.085, "mean_absolute_difference_as_percent_of_the_mean_size": 1.0, "mean_absolute_difference_in_changes_between_members_as_percent_of_their_mean_size": null}, "PBEsol against r²SCAN": {"on_each_member's_sign": {"agree": 2, "disagree": 0}, "on_each_pair's_order": {"agree": 0, "disagree": 0, "too_close_to_tell": 1}, "mean_difference": 0.42, "mean_absolute_difference_as_percent_of_the_mean_size": 5.1, "mean_absolute_difference_in_changes_between_members_as_percent_of_their_mean_size": null}}}, {"quantity": "shift from the substrate's own line, of a surface atom that the species has changed, in eV", "methods_and_checks": ["Plane-wave PAW DFT in VASP 6.6.1, as the difference of total energies with and without a core hole, corrected on a surface for the hole's periodic images. Each functional takes the same structure, which r²SCAN+rVV10 in our DFT code relaxed, mostly from a learned potential's proposal. Each element's binding energies are tied to one measured line, so the functionals' agreement on their size shows little, and it's their changes between members that test them. The runs have a frozen core, and on our test molecules r²SCAN's 2p shifts of Al, Si, P and S were on average 6 to 7% larger than all-electron PySCF's, by up to 0.6 eV, and some metals' were off by as large a share or more. A small shift whose initial- and final-state parts nearly cancel can be off by a larger one. A member with unlike atoms of an element gives the sort that its note names. Unless the quantity names an element, that atom can be of another element from one member to the next, as the one that binds comes first. Outside metals each face has its own zero, its vacuum level, so a change of binding energy between faces includes that of their potentials, and spectra wouldn't show it as it stands. Members can differ in their site and coverage, and their own records have the known errors."], "members": [{"member": "bare Cu(111)", "note": "2p3/2 of surface Cu bonded to 9 Cu, and to O of the species", "r²SCAN": -0.39, "RPBE": -0.37, "PBEsol": -0.37}, {"member": "bare Cu(100)", "note": "2p3/2 of surface Cu bonded to 8 Cu, and to O of the species", "r²SCAN": -0.52, "RPBE": -0.49, "PBEsol": -0.49}], "agreement": {"margin": 0.1, "all methods": {"on_each_member's_sign": {"agree": 2, "disagree": 0}, "on_each_pair's_order": {"agree": 1, "disagree": 0}}, "RPBE against r²SCAN": {"on_each_member's_sign": {"agree": 2, "disagree": 0}, "on_each_pair's_order": {"agree": 1, "disagree": 0}, "mean_difference": 0.025, "mean_absolute_difference_as_percent_of_the_mean_size": 5.5, "mean_absolute_difference_in_changes_between_members_as_percent_of_their_mean_size": 7.7}, "PBEsol against r²SCAN": {"on_each_member's_sign": {"agree": 2, "disagree": 0}, "on_each_pair's_order": {"agree": 1, "disagree": 0}, "mean_difference": 0.025, "mean_absolute_difference_as_percent_of_the_mean_size": 5.5, "mean_absolute_difference_in_changes_between_members_as_percent_of_their_mean_size": 7.7}}}]}